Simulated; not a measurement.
{"formula": "KBa2Zn3F12", "space_group": "R-3m", "property": "band gap", "method": {"name": "HSE06, without phonons or spin–orbit coupling", "program": "The DFT code, with its own PAW data", "known_error": "We have no test on such magnets, and in our tests on 44 magnetic insulators of 3d metals HSE06 missed the measured gap by 0.7 eV on average."}, "notes": ["The remaining notes are on the crystal's structure and ground state.", "Without a U, r²SCAN can turn an insulating oxide or halide with moments into a metal.", "r²SCAN can give a metal moments that are too large, or that the real one lacks, and can choose the wrong order."], "caution": "The crystal's structure or ground state is in some doubt; see the notes after the results.", "structure": {"cell": {"a": 7.338, "c": 16.892}, "sites": [["K", "3a", 0, 0, 0], ["Ba", "6c", 0, 0, 0.3873], ["Zn", "9d", 0.5, 0, 0.5], ["F", "18h", 0.1349, 0.8651, 0.7212], ["F", "18h", 0.138, 0.862, 0.1423]], "relaxed_in": "r²SCAN", "starting_structure": "a calculated one from the Alexandria database"}, "values": {"band_gap_eV": 0.17, "gap_type": null, "least_direct_gap_eV": null, "sizes_of_the_largest_moments_within_atomic_spheres_μB": {"Zn": 0.1}}, "ground_state": {"method": "r²SCAN", "program": "dft", "energy_above_hull_meV_per_atom": 72, "band_gap_eV": 0.0, "magnetic_order": "ferromagnetic", "kind_of_order_is_decided_in_this_method": false}, "notes_on_the_results": {"notes": ["By itself the majority spin has a gap of 7.61 eV, and the minority spin one of 0.17.", "The band edges were sought over the whole zone, but the least direct gap wasn't.", "HSE06's state is the lowest that the DFT code found in a search among other orbitals, spin states and valences, in the ground state's cell and magnetic order.", "It lies 1.8 meV per atom below the state that HSE06 reaches without a search, which has no gap.", "So the result hangs on a very small difference in energy.", "Its orbitals appear to be complex ones, which carry currents even without spin–orbit coupling, since the DFT code gave up the symmetry between k and −k for them.", "Exact exchange can favour those in a structure that is held symmetric, whereas a distortion might favour real orbitals, with another gap.", "The search can miss a lower state, and doesn't try orders of the charges or orbitals that need a larger cell.", "The gap is from a k-mesh of 64 points, and changes by under 1% on one of 216.", "The remaining notes are on the crystal's structure and ground state.", "The magnetic order is undecided, since a rougher run with opposed spins, which are slight within the atomic spheres, ended near or below parallel spins and wasn't followed up.", "The ground state's Fermi level lies about 0.1 eV below a gap of about 5.8 eV, with 1 hole between them for every 18 atoms."]}, "run_times": {"this_property": ["HSE06 single point (18 atoms, 4×4×4 k-mesh, spin-polarised): 64 s on 16 vCPUs (Intel Xeon).", "HSE06 search for a lower state of the electrons (18 atoms, 4×4×4 k-mesh, spin-polarised): 19 min on 16 vCPUs (Intel Xeon).", "HSE06 single point with a search for the band edges (18 atoms, 4×4×4 k-mesh, spin-polarised): 8.4 min on 16 vCPUs (Intel Xeon).", "HSE06 single point with a search for the band edges, on a denser k-mesh (18 atoms, 6×6×6 k-mesh, spin-polarised): 9.6 min on 16 vCPUs (Intel Xeon).", "Together these used 10 vCPU-hours."]}}